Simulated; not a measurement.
{"formula": "CsH", "space_group": "Fm-3m", "property": "the thermal expansion, the Grüneisen parameter, and the volume and bulk modulus when warm", "method": {"name": "quasi-harmonic phonons, starting from the crystal as relaxed in r²SCAN+rVV10", "program": "The DFT code; the learned potential PET-OMAD; the learned potential PET-MAD; the learned potential PET-OMat", "settings": {"functional": "PBEsol", "axes": false}, "run_in": "PBEsol", "by_quantity": ["bulk modulus: PBEsol, Reuss's bound at 300 K, on the crystal relaxed again in that", "Grüneisen parameter, linear thermal expansion: PBEsol, quasi-harmonic to first order, at 300 K, on the crystal relaxed again in that", "heat capacity: PBEsol, quasi-harmonic to first order, at constant pressure, with the electrons' part, if any, at 300 K, on the crystal relaxed again in that"], "in_general": "Phonons at a few wavevectors are calculated with the crystal pulled and pushed, after relaxing it in the chosen functional. Grüneisen's relation gives the expansion, at the volume of 0 K. Further anharmonicity and magnetic disorder are left out. For 50 simple crystals at 300 K, PBEsol and r²SCAN were typically 5–10% off measurement, and one time in ten a quarter off (Adachi, 2009; Corruccini and Gniewek, 1961; others). The DFT code gives the forces and stresses. Our own scripts take the compliance and the phonons by finite differences, and sum over the modes. Learned potentials, on structures that they relaxed, usually guide the choice of wavevectors and swelling.", "caveats": ["Learned potentials only chose its wavevectors and screened its stability.", "Here the full approximation takes each frequency as a straight line in the strain. In our test on seven cubic crystals, a fifth to a third of its rise over the first-order value came from that simplification.", "This first-order formula was chosen here over the full quasi-harmonic one because it matched measured expansions better, and this crystal may have been among those compared."]}, "caution": "Some of these results are doubtful; see the notes after them.", "structure": {"cell": {"a": 6.285}, "sites": [["Cs", "4a", 0, 0, 0], ["H", "4b", 0.5, 0.5, 0.5]], "relaxed_in": "r²SCAN+rVV10", "starting_structure": "a measured one from the Crystallography Open Database"}, "values": {"mean_linear_thermal_expansion_at_300_K_by_PBEsol_in_10⁻⁶/K": 42.2, "mean_linear_thermal_expansion_from_300_to_1000_K_by_PBEsol_in_10⁻⁶/K": null, "mean_Grüneisen_parameter_at_300_K_by_PBEsol": 1.07, "thermal_pressure_coefficient_at_300_K_by_PBEsol_in_MPa/K": 1.14, "Reuss_bulk_modulus_at_300_K_by_PBEsol_in_GPa": "8.4 (and 10.0 at 0 K without vibrations)", "heat_capacity_at_constant_pressure_at_300_K_by_PBEsol_in_J/(K·mol_of_atoms)": 21.2, "volume_at_300_K_with_vibrations_by_PBEsol_in_Å³_per_atom": "32.44 (and 30.56 without them)", "mean_linear_thermal_expansion_at_300_K_in_the_full_quasi-harmonic_approximation_by_PBEsol_in_10⁻⁶/K": null, "share_of_the_positive_part_of_the_expansion_at_300_K_that_modes_with_a_negative_Grüneisen_parameter_cancel_by_PBEsol_in_%": 2}, "notes_on_the_results": {"notes": ["Thermal expansion, quasi-harmonic to first order, in the DFT code with PBEsol, after relaxing the crystal again in that method, to 30.56 Å³ per atom. The phonons are frozen waves at 5 special wavevectors, in supercells of up to 8 atoms, with the crystal pulled and pushed by up to 0.8%. The wavevectors were chosen by the learned potentials PET-OMAD and PET-MAD, which give 24.1 and 43.8 × 10⁻⁶/K for the mean coefficient, on structures that the potentials relaxed and DFT didn't. In our tests such a set typically missed a denser one's mean coefficient by 1%, and one time in ten by 4%.", "At 300 K the mean linear coefficient is 42.2 × 10⁻⁶/K. The mean coefficient is 21.3 at 100 K, 33.8 at 200 K and 46.6 at 400 K. By 500 K its mean length has changed by over 1.7%, beyond which this first-order theory isn't trusted. At face value, and if the crystal stays solid, it gives 49.0 at 500 K, 51.3 at 700 K, 52.7 at 1000 K, 53.2 at 1300 K and an average of 49.9 from 300 to 1000 K, which isn't counted as a result. The modes and the stiffness are kept as at 0 K, so a real crystal's coefficient usually rises further when hot.", "At 300 K the coefficient is the mean Grüneisen parameter, 1.07, times the heat capacity, 1.07 J/(K cm³), over three times the bulk modulus, 9.0 GPa by Reuss's bound, all at the volume that zero-point motion gives at 0 K. The first two multiply to the thermal pressure coefficient, by which the pressure rises at fixed volume: 1.14 MPa/K. The full quasi-harmonic approximation, which lets the crystal soften as it swells, gives 51.0 × 10⁻⁶/K, which differs by over 15%, and so isn't counted as a result. In our test on alkali halides it was, in PBEsol, 30 to 60% above measurement, and in r²SCAN 10 to 25%, while the first-order value was within 10% in both. Here the full approximation takes each frequency as a straight line in the strain. In our test on seven cubic crystals, a fifth to a third of its rise over the first-order value came from that simplification.", "The lower half of the modes, at 43 cm⁻¹ on average and with 100% of their kinetic energy on Cs, have a Grüneisen parameter of 0.83, and add 19.9 × 10⁻⁶/K to the mean coefficient. For the upper half (495 cm⁻¹, 100% on H) those are 1.45 and 22.4. In our test, a finer set of wavevectors typically moved such a parameter by under 0.1, but by up to 0.4, and a frequency by up to 6%. Modes with a negative Grüneisen parameter cancel 2% of what the rest adds.", "Zero-point motion changes the static crystal's volume by +3.61%, and warming to 300 K by a further +2.45%, which makes 32.44 Å³ per atom. That takes the bulk modulus from the static crystal's 10.0 GPa to 8.4. The heat capacity at 300 K is 20.4 J/(K·mol of atoms) at constant volume, and 21.2 at constant pressure.", "The calculated modes' frequencies follow, in cm⁻¹ at the volume of 0 K, with each one's Grüneisen parameter under an even pressure in brackets. At q = (1/4, 1/4, 1/4), which stands for 12.5% of the zone: 2 × 28 (1.65), 44 (0.68), 2 × 430 (1.84), 673 (0.86). At q = (1/2, 0, 0), which stands for 12.5% of the zone: 2 × 27 (−0.48), 52 (1.66), 2 × 399 (1.79), 616 (0.94). At q = (3/4, 1/4, 1/4), which stands for 37.5% of the zone: 37 (0.82), 45 (1.04), 57 (0.64), 443 (1.68), 463 (1.50), 578 (1.00). At q = (1/2, 1/2, 0), which stands for 25.0% of the zone: 36 (1.73), 42 (0.17), 56 (1.00), 432 (1.50), 470 (1.73), 631 (0.97). At W, which stands for 12.5% of the zone: 44 (1.22), 2 × 51 (0.33), 2 × 448 (1.27), 530 (1.36). Here q is in the reciprocal axes of the conventional cell.", "In DFT the crystal is stable at the wavevectors that were calculated, near the volume that zero-point motion gives it, and hasn't been tested elsewhere. It is stable throughout the zone in the learned potentials PET-OMAD, PET-MAD and PET-OMat, on structures that the potentials relaxed and DFT didn't. Left out are defects, melting and other changes of phase, and any anharmonicity beyond the modes' shift with strain."], "on_the_method": {"caveats": ["The wavevectors were chosen by the learned potentials PET-OMAD and PET-MAD, which give 24.1 and 43.8 × 10⁻⁶/K for the mean coefficient, on structures that the potentials relaxed and DFT didn't. In our tests such a set typically missed a denser one's mean coefficient by 1%, and one time in ten by 4%.", "The full quasi-harmonic approximation, which lets the crystal soften as it swells and here, as a simplification, takes each frequency as a straight line in the strain, gives 51.0 × 10⁻⁶/K, which differs by over 15%, and so isn't counted as a result. In our test on alkali halides it was, in PBEsol, 30 to 60% above measurement, and in r²SCAN 10 to 25%, while the first-order value was within 10% in both.", "For the upper half (495 cm⁻¹, 100% on H) those are 1.45 and 22.4. In our test, a finer set of wavevectors typically moved such a parameter by under 0.1, but by up to 0.4, and a frequency by up to 6%."]}}, "run_times": {"this_calculation": ["PBEsol single point, 20 runs: from 1 s (2 atoms, 5×5×5 k-mesh) to 14 s (8 atoms, 112 k-points) on 4 vCPUs (AMD EPYC), summing to 1.9 min.", "PBEsol relaxation (2 atoms, 5×5×5 k-mesh, 4 steps): 1 s on 4 vCPUs (AMD EPYC).", "The learned potential PET-OMAD, relaxation, and quasi-harmonic phonons in supercells (2-atom unit cell): 27 s on 4 vCPUs (AMD EPYC).", "The learned potential PET-MAD, relaxation, and quasi-harmonic phonons in supercells (2-atom unit cell): 29 s on 4 vCPUs (AMD EPYC).", "The learned potential PET-OMat, relaxation, and quasi-harmonic phonons in supercells (2-atom unit cell): 26 s on 4 vCPUs (AMD EPYC).", "Together these used 13 vCPU-minutes."]}}